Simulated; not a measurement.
{"formula": "MnPd4In3", "space_group": "P4/mmm", "property": "Bader charges", "method": {"name": "r²SCAN, with Bader's analysis of the density", "program": "our DFT code", "known_error": "In our tests on over 100 crystals, our DFT code's and VASP's mean charges of an element differed by 0.01 e in the median, and by about 0.3 e at most, in perchlorates, where our DFT code's match a calculation with all the electrons."}, "notes": ["A Bader charge is not an oxidation state: in a salt it's usually smaller, and in an alloy it also counts how the atoms share the space.", "Our own script averages the atoms' charges, and gives any maximum of the density on a bond between two like atoms of a non-metal or metalloid to those atoms.", "Electrons between the atoms, as in an electride, count as an atom's unless the density has a maximum there.", "The remaining notes are on the crystal's structure and ground state.", "r²SCAN can give a metal moments that are too large, or that the real one lacks, and can choose the wrong order."], "caution": "The crystal's structure or ground state is in some doubt; see the notes after the results.", "structure": {"cell": {"a": 4.554, "c": 6.495}, "sites": [["Mn", "1a", 0, 0, 0], ["Pd", "4i", 0, 0.5, 0.2458], ["In", "1b", 0, 0, 0.5], ["In", "1c", 0.5, 0.5, 0], ["In", "1d", 0.5, 0.5, 0.5]], "relaxed_in": "r²SCAN", "starting_structure": "a calculated one from the Alexandria database"}, "values": {"mean_charges_e": {"Mn": 0.88, "Pd": -0.67, "In": 0.6}, "mean_basin_volumes_Å3": {"Mn": 12.1, "Pd": 18.6, "In": 16.1}}, "ground_state": {"method": "r²SCAN", "program": "our DFT code", "energy_above_hull_meV_per_atom": 7, "magnetic_order": "ferromagnetic", "kind_of_order_is_decided_in_this_method": false}, "notes_on_the_results": {"notes": ["The remaining notes are on the crystal's structure and ground state.", "The magnetic order is undecided, since the states that were compared may fill their orbitals differently."]}, "run_times": {"this_property": ["Our DFT code, r²SCAN single point with Bader charges (8 atoms, 640 k-points, spin-polarised): 56 s on 4 vCPUs (AMD EPYC)."]}}